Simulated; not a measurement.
{"fragment": "Ni(CH3N(CH2)CH2CH(CH3)O)", "formula": "NiC5H11NO", "face": "δ-Ni₂Si(100)", "about": "Part of a network of reactions for the thermal atomic layer deposition of Ni2Si on itself. The slab was cut from the crystal at rev-vdW-DF2's lattice (a = 5.016, b = 3.715, c = 7.040 Å), and is 6.9 Å thick, with its lowest 44% of atoms held and Ni outermost. In rev-vdW-DF2 it had the lowest surface energy, by only 1 to 3%, of 57 endings of 9 low-index faces that aren't polar, each in its smallest cell, at chemical potentials midway between those of the film's equilibria with its two neighbouring solids. In rev-vdW-DF2's tests of this slab with Cl, CO and an adatom, a finer k-mesh than the energies' moved an energy of adsorption by up to 0.007 eV (0.5%), a wider cell (where the site was the same) by 0.009 eV (0.7%), and more held layers by 0.07 eV (5.0%), where the percentages are of those energies' mean size. The film is taken to be this form of the crystal, though it may grow in another, or be amorphous.", "method": "Plane-wave PAW DFT. rev-vdW-DF2 made the structures and vibrations, from starts that learned potentials proposed, and r²SCAN+rVV10, optB88-vdW and RPBE are single points on those structures. optB88-vdW is close kin to rev-vdW-DF2, so their agreement shows little, and RPBE has no dispersion, so it binds large fragments too weakly. A star marks what is adsorbed. Each fragment is alone in its cell on a clean face, where a film that grows is crowded and rough. Energies are electronic, with no zero-point energy unless they say so. The slab is Ni48Si24, with its lowest 32 atoms held, in a cell of 1.05 nm² by 25 Å, with a dipole correction. Its k-mesh is 2×2 shifted for structures and 3×3 for energies, which are extrapolated from a Gaussian smearing of 0.2 eV. Each energy had a search for lower electronic states. rev-vdW-DF2's also tested for a magnet, and the other methods have spin only where it found one. Free molecules and solids were relaxed in rev-vdW-DF2 too, in cells and meshes of their own, and each method has one cutoff for them and the slab. Atoms count as bonded within 1.22 times the sum of their covalent radii plus 0.1 Å, and hollows of different stacking aren't told apart. Wavenumbers are with the slab held still, so by the reduced mass the stretch of a bond to one of its atoms is too low, by up to about half where that atom is much the lighter.", "search": "The learned potential PET-MAD relaxed 112 starts, which were made by docking it at random sites. It then tried 96 changes to the lowest. Another learned potential relaxed 144 more starts. DFT relaxed 5 of the proposed structures.", "known_errors": ["Against 9 binding energies of H, O and small molecules on Ru, Rh and Ir, derived from measurements, the mean absolute error was 0.33 eV (29% of the mean size) in rev-vdW-DF2, 0.49 (43%) in r²SCAN+rVV10, 0.33 (29%) in optB88-vdW and 0.29 (25%) in RPBE. In rev-vdW-DF2, all of them were too strong. RPBE's error is mostly that of NH₃ and two alkanes, which it binds too weakly or not at all. In rev-vdW-DF2, 7 differences between them of over 0.2 eV (0.61 on average) were 25% off, and 100% had the right sign. So rev-vdW-DF2 missed our pass mark (0.2 eV and 25%, with differences under 50% off and 85% right in sign). Trends between faces are barely tested. No measured case had a halogen, a precursor or a large ligand, or was on Mo or a compound.", "In all 26 whole reactions that were checked against tabulated enthalpies (of metal halides, carbonyls and RuO₄), all four methods put the way from the gaseous precursor to the film too far uphill, by a mean 1.6 to 1.9 eV a molecule (47% to 57% of the mean size). Their spread doesn't show this error, and how it's shared among the steps is unknown.", "A random 75 early fragments were searched again, about three times as hard and from another seed. In rev-vdW-DF2 that found a state over 0.1 eV lower (3% of a mean formation energy) in 6 of them, by at most 0.8 eV. The larger ones among them had had about 50 to 65 starts on PET-MAD, where later ones have 112."], "first_starts_that_became_something_else_on_PET-MAD": {"NiH(CH3N(CH)CH2CH(CH3)O)*": 1}, "formation_energy_eV": {"reaction": "Ni(solid) + 5 CH4(g) + NH3(g) + H2O(g) → Ni(CH3N(CH2)CH2CH(CH3)O)* + 7 H2(g)", "rev-vdW-DF2": 3.58, "r²SCAN+rVV10": 4.03, "optB88-vdW": 3.46, "RPBE": 6.08, "range": "2.62 eV, 61% of their mean size (0.57 eV without RPBE)", "signs": "agree"}, "in_rev-vdW-DF2": {"bonded": "Ni to 3 Ni and 3 Si; O to 1 Ni and 1 Si", "bonds_to_the_slab_Å": {"Ni1–Si(s)": [2.36, 2.47, 2.56], "Ni1–Ni(s)": [2.43, 2.45, 2.56], "O19–Si(s)": [1.76], "O19–Ni(s)": [2.0]}, "own_bonds_Å": {"Ni1–C2": 1.93, "Ni1–N5": 1.99, "C2–N5": 1.42, "N5–C6": 1.48, "N5–C10": 1.47, "C10–C13": 1.53, "C13–C15": 1.52, "C13–O19": 1.43}, "bader_charge_e": -0.61, "bader_charges_e": {"Ni1": 0.11, "C2": 0.21, "N5": -1.01, "C6": 0.31, "C10": 0.32, "C13": 0.51, "C15": 0.02, "O19": -1.31}, "work_function_eV": {"clean": 4.95, "with_it": 3.44}, "d_band_centre_of_the_bonded_atoms_when_clean_eV": -1.57, "largest_move_of_a_slab_atom_Å": 0.2, "wavenumbers_cm-1": "53 66 74 120 130 155 182 188 211 227 243 273 308 347 403 434 469 499 522 576 672 816 854 899 913 933 999 1045 1055 1083 1110 1114 1187 1243 1275 1298 1313 1349 1361 1396 1407 1426 1431 1438 1440 1443 2898 2907 2915 2932 2985 3002 3011 3013 3013 3044 3105", "poses_and_their_eV_above_it_on_the_structures_mesh": [["Ni to 3 Ni and 3 Si; O to 1 Ni and 1 Si", 0.0], ["Ni to 4 Ni and 3 Si; O to 1 Ni and 1 Si", 0.2], ["Ni to 4 Ni and 2 Si; O to 1 Ni", 0.21], ["Ni to 3 Ni and 2 Si; C to 1 Ni; H to 1 Ni; N to 1 Ni; O to 1 Si", 0.22]], "structure_Å": "Ni1 0.00 0.00 0.50; C2 0.69 -0.59 2.20; H3 0.47 -1.63 2.46; H4 1.69 -0.23 2.47; N5 -0.37 0.33 2.42; C6 -1.62 -0.23 2.97; H7 -1.53 -0.33 4.06; H8 -1.81 -1.21 2.51; H9 -2.47 0.42 2.72; C10 -0.03 1.66 2.98; H11 1.02 1.87 2.74; H12 -0.16 1.62 4.07; C13 -0.89 2.78 2.40; H14 -1.95 2.49 2.38; C15 -0.71 4.07 3.18; H16 -1.31 4.87 2.71; H17 0.34 4.38 3.18; H18 -1.05 3.95 4.22; O19 -0.50 3.03 1.05; Ni(s) -0.09 0.06 -1.95; Si(s) -1.69 -1.66 -0.46; Si(s) -0.68 2.16 -0.47; Si(s) 2.08 -0.32 -0.58; Ni(s) -2.21 0.51 -0.70; Ni(s) 0.52 -2.03 -0.74; Ni(s) 1.00 3.94 0.07"}, "run_times": ["a search for a fragment's poses with the learned potential PET-MAD (91 atoms): 1,118 s on 16 vCPUs (Intel Xeon).", "relaxations with a learned potential, and not DFT (91 atoms): 27 s on one shared H100.", "rev-vdW-DF2 relaxation of a slab, 6 runs (72 to 91 atoms): 23 to 393 s each on 16 vCPUs (AMD EPYC, Intel Xeon).", "rev-vdW-DF2 single point on a slab, with a search for lower electronic states, 3 runs (72 to 91 atoms): 17 to 250 s each on 16 vCPUs (AMD EPYC).", "r²SCAN+rVV10 single point on a slab, with a search for lower electronic states, 2 runs (72 to 91 atoms): 100 to 325 s each on 16 vCPUs (AMD EPYC, Intel Xeon).", "optB88-vdW single point on a slab, with a search for lower electronic states, 2 runs (72 to 91 atoms): 37 to 126 s each on 16 vCPUs (AMD EPYC, Intel Xeon).", "RPBE single point on a slab, with a search for lower electronic states, 2 runs (72 to 91 atoms): 30 to 40 s each on 16 vCPUs (AMD EPYC).", "rev-vdW-DF2 force constants of an adsorbate by finite differences in the DFT code, 4 runs (91 atoms): 394 to 484 s each on 16 vCPUs (AMD EPYC)."]}